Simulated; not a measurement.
{"formula": "Ni3Pd3Pt2", "space_group": "Immm", "property": "plasma frequency and Fermi velocity", "method": {"name": "r²SCAN", "program": "The DFT code and BoltzTraP2 26.3.1", "known_error": "In our tests on 28 metals, its plasma frequencies missed the measured ones by 13% in the median and were mostly too high, most of all in the magnets Fe and FeSn, at 1.7 and 2.6 times the measured."}, "notes": ["BoltzTraP2 interpolated the bands from 2236 irreducible k-points. The sums over the Fermi surface are at 300 K, without spin–orbit coupling. The plasma frequency is Drude's, unscreened. All electrons are taken to have one mean free path λ, which isn't calculated. Correlations that make electrons heavier are left out.", "These are the figures of the magnetic order that is given, and can change much with that order.", "The remaining notes are on the crystal's structure and ground state.", "r²SCAN can give a metal moments that are too large, or that the real one lacks, and can choose the wrong order."], "structure": {"cell": {"a": 3.708, "b": 3.859, "c": 15.228}, "sites": [["Ni", "2a", 0, 0, 0], ["Ni", "4j", 0.5, 0, 0.376], ["Pd", "2c", 0.5, 0.5, 0], ["Pd", "4j", 0.5, 0, 0.1197], ["Pt", "4i", 0, 0, 0.2523]], "relaxed_in": "r²SCAN", "starting_structure": "a calculated one from the Alexandria database"}, "values": {"plasma_frequency_eV": 5.55, "rms_fermi_velocity_1e5_m_per_s": 3.58, "resistivity_times_mean_free_path_1e-16_ohm_m2": 7.51, "lowest_plasma_frequency_eV": 4.97, "highest_plasma_frequency_eV": 5.9, "resistivity_times_mean_free_path_along_best_axis_1e-16_ohm_m2": 6.58, "resistivity_times_mean_free_path_along_worst_axis_1e-16_ohm_m2": 8.41, "spin_polarisation_of_current_percent": 13}, "ground_state": {"method": "r²SCAN", "program": "dft", "energy_above_hull_meV_per_atom": 68, "magnetic_order": "ferromagnetic"}, "notes_on_the_results": {"notes": ["The plasma frequency is 5.90 eV along b, 5.74 along a and 4.97 along c, with a root mean square of 5.55.", "The resistivity times λ is 6.58 × 10⁻¹⁶ Ω m² along b, 7.76 along a and 8.41 along c, with a harmonic mean of 7.51.", "The mean plasma frequency is 4.18 eV for the majority spin and 3.65 eV for the minority spin, which add in squares. In these sums the two spins have 0.15 and 1.10 states per eV and atom, with root-mean-square velocities of 7.85 and 2.51 × 10⁵ m/s. With one relaxation time, the current's spin polarisation is 13%, in favour of the majority spin."]}, "run_times": {"this_property": ["r²SCAN single point with band energies, 12 runs (8 atoms, 784 k-points, spin-polarised): from 19 s (bands at 128 k-points) to 44 s (bands at 425 k-points) on 16 vCPUs (AMD EPYC), summing to 6.5 min.", "BoltzTraP2, band interpolation and Boltzmann transport, 4 runs (8 atoms): from 19 s (20 bands, 128 irreducible k-points) to 54 s (21 bands, 2,236 irreducible k-points) on 4 vCPUs, summing to 2.2 min.", "Together these used 1.9 vCPU-hours."]}}